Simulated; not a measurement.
{"formula": "MoFeP", "space_group": "Pnma", "property": "magnetic ground state among collinear orders", "method": {"name": "r²SCAN", "program": "dft", "known_error": "On metals with no moment on V to Ni or in an f shell in our tests, it told rightly whether a magnet has a net moment or is an antiferromagnet in 4 of 7, gave moments to 7 of 18 that have no magnetic order, and made weak magnets' moments several times too large."}, "notes": ["The moments are spins alone, and a site's is that within a sphere whose radius is about 0.4 of its atom's shortest bond.", "r²SCAN puts the magnetic metals Cr, Fe and Co too low in energy beside many of their compounds, so one that has been made can seem unstable, most of all where that element is among its competing phases.", "r²SCAN can give a metal moments that are too large, or that the real one lacks, and can choose the wrong order."], "caution": "Some of these results are doubtful; see the notes after them.", "values": {"magnetic_order": "antiferromagnetic", "kind_of_order_is_decided_in_this_method": false, "net_moment_μB_per_formula_unit": 0.0, "site_moments_μB": {"Mo": [0.44, -0.44], "Fe": [0.1, -0.1]}, "list_of_orders": [{"order": "the ground state's order (spins opposed in all of the Mo–Mo pairs at 3.12 Å)", "energy_meV_per_magnetic_atom": -4.0}, {"order": "spins opposed in all of the Fe–Mo pairs at 2.70 Å, all at 2.72 Å and all of the Mo–Mo pairs at 3.12 Å", "energy_meV_per_magnetic_atom": -4.0}, {"order": "spins opposed in all of the Fe–Fe pairs at 2.60 Å, 2/3 of the Fe–Mo pairs at 2.70 Å, none at 2.72 Å and half of the Mo–Mo pairs at 3.12 Å (0.2 to 0.5 μB on only 3/4 of the Fe)", "energy_meV_per_magnetic_atom": -0.6}, {"order": "parallel spins (0.3 μB on Fe)", "energy_meV_per_magnetic_atom": 0}]}, "structure": {"cell": {"a": 5.893, "b": 3.638, "c": 6.682}, "sites": [["Mo", "4c", 0.027, 0.25, 0.1727], ["Fe", "4c", 0.14, 0.25, 0.5629], ["P", "4c", 0.2719, 0.25, 0.88]], "relaxed_in": "r²SCAN", "starting_structure": "a calculated one from the Materials Project"}, "ground_state": {"method": "r²SCAN", "program": "dft", "energy_above_hull_meV_per_atom": 16}, "notes_on_the_results": {"notes": ["By their coarse meshes of k-points, the list's energies can be several meV off.", "Learned potentials relaxed some other structures of this formula and put them higher, and DFT didn't calculate them, so one may still be lower.", "The magnetic order is undecided, since the lowest states are too close to rank with confidence. One of them has a net moment of 0.3 μB per formula unit, and the values are for another. Spins are parallel out to 2.96 Å, and opposed in all of the Mo–Mo pairs at 3.12 Å and in none at 3.64 Å. The spins form alternating (100) layers, 2.9 Å apart.", "This is the lowest state found from 60 collinear starts. The list's distances and energies, per Mo, are from rougher runs with fewer k-points, on the structure relaxed from parallel spins. With the two compared states relaxed and with the full k-points, this state lies 4.4 meV per Mo below parallel spins. The list leaves out further states, from +1.0 up."]}}